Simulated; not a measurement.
{"formula": "C15H18BrNO3", "space_group": "P2_1", "property": "refractive index and optical absorption", "method": {"name": "r²SCAN+rVV10 by independent particles, moved to HSE06's gap, without excitons, local fields, phonons or spin–orbit coupling", "program": "dft", "known_error": "In our tests on three crystals of molecules or rare-gas atoms the refractive index was 6 to 9% too high, partly because their relaxed cells are denser than the measured ones."}, "notes": ["Local fields, which are strong in a molecule or a molecular ion, would lower the index most along its bonds, and can halve the birefringence, though they hardly changed a carbonate's.", "The onsets rest on HSE06's gap, which is too narrow in such crystals, and leave out excitons, which lower a real edge and so take back much of that error, or reverse it. In our two tests, that gap lay 0.3 and 0.4 eV above the measured edge of absorption.", "The remaining notes are on the crystal's structure and ground state.", "In a crystal of molecules, the gap in r²SCAN+rVV10 was typically 35 to 45% narrower than by G₀W₀ in our tests."], "structure": {"cell": {"a": 7.289, "b": 6.233, "c": 15.733, "beta": 100.61}, "sites": [["C", "2a", 0.1008, -0.0027, 0.2417], ["C", "2a", 0.0782, 0.3913, 0.94], ["C", "2a", 0.1337, 0.8862, 0.0908], ["C", "2a", 0.1089, 0.5, 0.7884], ["C", "2a", 0.1821, 0.8327, 0.1871], ["C", "2a", 0.1631, 0.5499, 0.8847], ["C", "2a", 0.1787, 0.7708, 0.5903], ["C", "2a", 0.1929, 0.7312, 0.5047], ["C", "2a", 0.2221, 0.6658, 0.7473], ["C", "2a", 0.2395, 0.6211, 0.6553], ["C", "2a", 0.2697, 0.5383, 0.4847], ["C", "2a", 0.3156, 0.4282, 0.6326], ["C", "2a", 0.3312, 0.3853, 0.5476], ["C", "2a", 0.3748, 0.5598, 0.897], ["C", "2a", 0.4099, 0.6696, 0.8111], ["H", "2a", 0.138, 0.9586, 0.3106], ["H", "2a", 0.1246, 0.6745, 0.1975], ["H", "2a", 0.1145, 0.4335, 1.0085], ["H", "2a", 0.119, 0.9215, 0.6065], ["H", "2a", 0.1125, 0.7123, 0.8957], ["H", "2a", 0.157, 0.157, 0.2326], ["H", "2a", 0.136, 0.2311, 0.9328], ["H", "2a", 0.1447, 0.8491, 0.455], ["H", "2a", 0.1918, 0.0439, 0.0795], ["H", "2a", 0.1625, 0.3391, 0.7778], ["H", "2a", 0.1985, 0.7696, 0.0538], ["H", "2a", 0.1556, 0.8223, 0.7507], ["H", "2a", 0.333, 0.8166, 0.208], ["H", "2a", 0.3644, 0.3082, 0.6817], ["H", "2a", 0.3903, 0.2354, 0.5307], ["H", "2a", 0.432, 0.3976, 0.897], ["H", "2a", 0.4709, 0.0692, 0.9881], ["H", "2a", 0.5227, 0.5924, 0.7862], ["O", "2a", 0.3507, 0.4159, 0.1539], ["O", "2a", 0.369, 0.0289, 0.8466], ["O", "2a", 0.4628, 0.6718, 0.9714], ["N", "2a", 0.4809, 0.8895, 0.8343], ["Br", "2a", 0.2914, 0.4799, 0.3682]], "relaxed_in": "r²SCAN+rVV10", "starting_structure": "a measured one from the Crystallography Open Database"}, "values": {"refractive_index_at_long_wavelengths": 1.7, "electronic_permittivity": 2.9, "refractive_index_at_589_nm": 1.73, "refractive_index_at_589_nm_by_polarisation": {"nearly perpendicular to the bc plane": 1.68, "along b": 1.72, "at 7° from c": 1.8}, "birefringence_at_long_wavelengths": 0.112, "birefringence_at_589_nm": 0.125, "abbe_number": 31, "onset_of_direct_absorption_at_1_per_μm_eV": 3.87, "onset_above_band_gap_eV": 0.04, "onset_of_direct_absorption_at_10_per_μm_eV": 5.3, "direct_absorption_at_589_nm_per_μm": 0, "efficiency_of_an_ideal_solar_cell_0.5_μm_thick_by_direct_absorption_percent": 0.1}, "ground_state": {"method": "r²SCAN+rVV10", "program": "dft", "energy_above_hull_meV_per_atom": 267, "magnetic_order": "none"}, "notes_on_the_results": {"notes": ["Every transition is moved up by 0.97 eV, which makes the least direct gap 3.87 eV, as in HSE06. The band gap in HSE06 is 3.83 eV, and without phonons nothing is absorbed between the two.", "The transition across r²SCAN+rVV10's least direct gap, at Γ, is weak: its Kane energy 2|p|²/m is 0.06 eV, as a mean over polarisations. That is summed over the 2 transitions within about 0.03 eV of the lowest. The first transition at that point whose mean Kane energy is 1 eV or more lies 2.03 eV higher.", "Some polarisation reaches 1 per μm at 3.87 eV, and each has done so by 4.29 eV. But they don't all reach it at once until 5.00 eV.", "Up to 11 eV, the mean ε₂, smoothed by 0.1 eV, has peaks of 3.5 at 5.8 eV, 3.3 at 6.3 eV and 2.2 at 10.5 eV.", "The remaining notes are on the crystal's structure and ground state.", "Its volume ends 6% smaller than in the measured structure from which it began. The calculation leaves out thermal and zero-point expansion."]}, "run_times": {"this_property": ["HSE06 single point with band energies (76 atoms, 18 k-points, bands at 6 k-points): 70 s on 32 vCPUs (Intel Xeon).", "r²SCAN+rVV10 single point with independent-particle optics (76 atoms, 32 k-points, 16-point k-mesh for the optics, 284 bands, k·p interpolation between the k-points): 99 s on 16 vCPUs (Intel Xeon).", "r²SCAN+rVV10 single point with independent-particle optics (76 atoms, 32 k-points, 1 k-point for the optics, 104 empty bands): 41 s on 16 vCPUs (AMD EPYC).", "Together these used 75 vCPU-minutes."]}}